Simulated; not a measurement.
{"formula": "Rb3Ca2UTe6", "space_group": "C2/m", "property": "magnetic ordering temperature, exchange couplings and magnons", "method": {"name": "r²SCAN+rVV10 fit to collinear orders' energies, with a classical Monte Carlo", "program": "The DFT code and UppASD 6.0.2", "known_error": "Our tests had too few crystals with such spins to give its error."}, "notes": ["These values belong to the calculated collinear order, which may well not be the real one, and another order would have others.", "The couplings are from the energies of collinear orders, with the relaxed crystal held. 10 runs were made, in cells of up to 24 atoms. The k-meshes have 12 to 18 points.", "The Curie–Weiss temperature is much rougher than an ordering temperature, and can have the wrong sign where couplings compete.", "With the same couplings, quantum spins S would have mean-field and Curie–Weiss temperatures (S + 1)/S times as large as these classical ones.", "The remaining notes are on the crystal's structure and ground state.", "A partly filled 5f shell has several states in r²SCAN, and a calculation can end in one that is up to 0.1 eV per atom above the lowest, with another gap and another ranking of the magnetic orders.", "The ground state's moments on uranium are the spins alone, without the orbital moments that spin–orbit coupling brings. The real moments on uranium, and their order, may be quite different, or they may vanish.", "With moments on an open 5f shell, the gap in r²SCAN+rVV10 was typically one to two thirds of HSE06's in our tests, both without spin–orbit coupling, which may narrow them.", "With spin–orbit coupling a gap in r²SCAN+rVV10 is usually too narrow, so it needn't be nearer the real one than the gap without.", "r²SCAN+rVV10 can choose the wrong magnetic order, or give one to a crystal that really has none."], "caution": "Some of these results are doubtful; see the notes after them.", "structure": {"cell": {"a": 7.891, "b": 13.655, "c": 8.795, "beta": 107.34}, "sites": [["Rb", "2a", 0, 0, 0], ["Rb", "4g", 0, 0.327, 0], ["Ca", "4h", 0, 0.1658, 0.5], ["U", "2d", 0, 0.5, 0.5], ["Te", "4i", 0.253, 0, 0.7041], ["Te", "8j", 0.2252, 0.3417, 0.7013]], "relaxed_in": "r²SCAN+rVV10", "starting_structure": "a calculated one from the Alexandria database"}, "values": {"neel_temperature_K": null}, "ground_state": {"method": "r²SCAN+rVV10", "program": "dft", "energy_above_hull_meV_per_atom": 0, "magnetic_order": "antiferromagnetic"}, "notes_on_the_results": {"notes": ["The fit is too poor for any of the figures below to be given as a value. Such a misfit comes from couplings of more than two spins, from orbitals that are filled differently in different orders, or from longer couplings than could be fitted.", "They are fitted to E = −Σ J e·e over pairs of unit vectors, so a positive J favours parallel spins. There are 3 couplings, out to 8.8 Å, which take in those of longer bonds. Of the couplings, 1 is too small to tell from none, and taken as none. The fit misses the energies by 0.85 meV per spin, where those energies span 9.5 meV per spin. The spins are U 1.0 μB, as their shares of the net moment when all are parallel. Spin–orbit coupling is left out, and the functional describes the f moments of U badly, so what follows may be far from the truth.", "The chief couplings in meV, each with the first atom's number of such neighbours and how their spins lie: U–U −2.15 (2 at 7.89 Å, parallel), −2.08 (4 at 7.89 Å, opposed).", "All of one atom's couplings add up to: U +4.03 meV. In such a sum each counts as positive where it favours this order. In the model, parallel spins lie 8.3 meV per spin above this order, with the structure held.", "Cooled in UppASD, the model ends in a spiral or canted state, 1.1 meV per spin below this order. That gain is 36.1% of the cooled state's energy. In that state the U–U pairs at 7.89 Å that are parallel in this order have a mean cosine of −0.50, and the U–U pairs at 7.89 Å that are opposed in this order have a mean cosine of −0.50. The gain is under twice what the fit misses its own energies by, so it doesn't show which state is really lower.", "In a classical Monte Carlo (UppASD) the cooled state orders at 7.5 K, against 24 K in mean field. That state isn't the collinear order that was calculated. In one direction its order has next to no stiffness, since its layers or chains are hardly coupled or since couplings cancel, and a lone layer or chain of such spins never quite orders. So the Monte Carlo's figure is only an estimate: the temperature at which the order spreads across the finite sample that was simulated, or across one of its layers. Whether and where the real crystal orders would depend on its anisotropy and on quantum fluctuations, which are left out. The Curie–Weiss temperature is −49 K for these classical spins.", "The remaining notes are on the crystal's structure and ground state.", "The ground state's band edges weren't searched for again with spin–orbit coupling, so its gap with that may be too wide."]}, "run_times": {"this_property": ["r²SCAN+rVV10 single point, 10 runs (24 atoms, spin-polarised): from 9 s to 28 s (both of those: 12 k-points) on 16 vCPUs, summing to 3.0 min.", "UppASD, classical Heisenberg Monte Carlo temperature scan with the model's ground state (2 spins and 6 couplings per cell, supercells of some thousands of spins): 48 s on 16 vCPUs (AMD EPYC).", "Together these used 61 vCPU-minutes."]}}